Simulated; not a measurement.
{"step": "CH3NC* → CH2NC* + H*", "face": "ScSi(010)", "about": "Part of a network of reactions for the thermal atomic layer deposition of ScSi on itself. The slab was cut from the crystal at rev-vdW-DF2's lattice (a = 3.975, b = 9.870, c = 3.658 Å), and is 7.6 Å thick, with its lowest 50% of atoms held and Sc and Si outermost. In rev-vdW-DF2 it had the lowest surface energy of 26 endings of 9 low-index faces that aren't polar, each in its smallest cell, at chemical potentials midway between those of the film's equilibria with its two neighbouring solids. In rev-vdW-DF2's tests of this slab with Cl, CO and an adatom, a finer k-mesh than the energies' moved an energy of adsorption by up to 0.01 eV (0.6%), a wider cell (where the site was the same) by 0.007 eV (0.3%), and more held layers by 0.02 eV (1.1%), where the percentages are of those energies' mean size. Its low work function can bring the program's warning of density in the vacuum, but 7.5 Å more vacuum moved the energies of HN(CH₃)₂, CH₃ and Br by at most 0.001 eV (0.1% of their binding).", "method": "Plane-wave PAW DFT in our DFT code. rev-vdW-DF2 made the structures and vibrations, from starts that learned potentials proposed, and r²SCAN+rVV10, optB88-vdW and RPBE are single points on those structures. optB88-vdW is close kin to rev-vdW-DF2, so their agreement shows little, and RPBE has no dispersion, so it binds large fragments too weakly. A star marks what is adsorbed. Each fragment is alone in its cell on a clean face, where a film that grows is crowded and rough. Energies are electronic, with no zero-point energy unless they say so. The slab is Sc32Si32, with its lowest 32 atoms held, in a cell of 1.16 nm² by 25 Å, with a dipole correction. Its k-mesh is 2×2 shifted for structures and 3×3 for energies, which are extrapolated from a Gaussian smearing of 0.2 eV. Each energy had a search for lower electronic states. rev-vdW-DF2's also tested for a magnet, and the other methods have spin only where it found one. Wavenumbers are with the slab held still, so by the reduced mass the stretch of a bond to one of its atoms is too low, by up to about half where that atom is much the lighter. Reactants and products are each at their lowest found, and apart, from runs that aren't among those timed here. Atoms count as bonded within 1.22 times the sum of their covalent radii plus 0.1 Å, and hollows of different stacking aren't told apart.", "search": "The learned potential PET-MAD began 18 scans and 40 guesses with the bonds half made, and refined the lowest, which it also tried at 24 other places. Another learned potential climbed from 32 copies of the lowest tops. DFT tried 3 of the lowest paths, and a lower one may exist. Moves between sites and conformers are taken to be faster than the step. One calculator jumped between all these structures, which is the likely cause of any warning on its trajectory's energy.", "known_errors": ["Against 15 barriers of small molecules on Ru, Rh, Ir and NiAl, derived from measurements (three are those of functionals that match molecular beams, one of them RPBE), the mean absolute error was 0.41 eV (46% of the mean size) in rev-vdW-DF2, 0.50 (55%) in r²SCAN+rVV10, 0.35 (39%) in optB88-vdW and 0.16 (18%) in RPBE. On average rev-vdW-DF2 put the 7 from the gas 0.56 eV (77%) too low, the 5 splittings on the surface 0.29 eV (31%) too low and the 3 recombinations 0.28 eV (22%) too high. In rev-vdW-DF2, 29 differences between them of over 0.2 eV (0.87 on average) were 58% off, and 86% had the right sign. So rev-vdW-DF2 missed our pass mark (0.2 eV and 25%, with differences under 50% off and 85% right in sign). RPBE met it. Trends between faces are barely tested. No measured case had a halogen, a precursor or a large ligand, or was on Mo or a silicide.", "A random 162 steps were searched again on PET-MAD alone, about three times as hard and from another seed. In rev-vdW-DF2 its top was over 0.1 eV lower (about 14% of a typical barrier) in 24, and that much higher in 11. Only 10 of the lower ones were converged saddles that lead to the products, and those were at most 0.5 eV lower.", "As a test of the program alone, VASP made r²SCAN+rVV10 single points on the same structures for 1099 steps of smaller fragments without spin. Its barriers differed from our DFT code's by a mean 0.004 eV (0.6% of their mean size), and by at most 0.03."], "outcome": "The top is a saddle that was converged on DFT's forces, with a negative curvature along its mode. DFT relaxations from its two sides gave the structures before and after it. Those could stop at 0.05 eV/Å, so either may be a shelf and no true minimum.", "top_above_the_reactants_eV": {"rev-vdW-DF2": 1.04, "r²SCAN+rVV10": 1.1, "optB88-vdW": 1.02, "RPBE": 1.16, "range": "0.14 eV, 13% of their mean size (0.08 eV without RPBE)"}, "reaction_energy_eV": {"rev-vdW-DF2": 0.35, "r²SCAN+rVV10": 0.38, "optB88-vdW": 0.31, "RPBE": 0.45, "range": "0.14 eV, 38% of their mean size (0.07 eV without RPBE)", "signs": "agree"}, "rates": {"about": "By transition-state theory, at kT/h over the highest in free energy of the top and the two sides, with no tunnelling, diffusion or count of equivalent paths. Where two fragments meet, a constant is per site, and is to be multiplied by both coverages. The adsorbate's atoms vibrate harmonically on a rigid slab, with imaginary modes and those under 50 cm⁻¹ raised to that, which understates the entropy of what is loosely bound.", "°C": [200, 300, 400], "forward": {"rev-vdW-DF2_zero_point_change_to_the_top_eV": -0.18, "rev-vdW-DF2_prefactor_over_the_top_at_300_°C_per_s": "3.6e+12", "log10_rate_constant_per_s": {"rev-vdW-DF2": [3.4, 5.0, 6.2], "r²SCAN+rVV10": [2.7, 4.5, 5.7], "optB88-vdW": [3.6, 5.2, 6.3], "RPBE": [2.0, 3.9, 5.3], "range": [1.6, 1.3, 1.0], "range_without_RPBE": [0.9, 0.7, 0.6]}}, "backward": {"rev-vdW-DF2_zero_point_change_to_the_top_eV": -0.02, "rev-vdW-DF2_prefactor_over_the_top_at_300_°C_per_s": "1.2e+13", "log10_rate_constant_per_s": {"rev-vdW-DF2": [5.8, 7.1, 8.1], "r²SCAN+rVV10": [5.4, 6.8, 7.8], "optB88-vdW": [5.6, 7.0, 7.9], "RPBE": [5.5, 6.9, 7.9], "range": [0.4, 0.3, 0.3], "range_without_RPBE": [0.4, 0.3, 0.3]}}}, "in_rev-vdW-DF2": {"apart": {"CH3NC*": "C to 2 Sc and 1 Si; N to 2 Sc", "CH2NC*": "C to 4 Sc and 1 Si; N to 2 Sc; C to 1 Sc", "H*": "H to 2 Sc"}, "along_the_path": {"before": {"eV_against_the_top_on_the_structures_mesh": -1.04, "parting_C3–H5_Å": 1.11, "bonded": "C to 2 Sc and 1 Si; N to 2 Sc"}, "top": {"eV_against_the_top_on_the_structures_mesh": 0.0, "parting_C3–H5_Å": 2.09, "bonded": "C to 4 Sc and 1 Si; N to 2 Sc; C to 1 Sc; H to 1 Sc"}, "after": {"eV_against_the_top_on_the_structures_mesh": -0.42, "parting_C3–H5_Å": 3.18, "bonded": "C to 3 Sc and 1 Si; N to 2 Sc; C to 1 Sc; H to 2 Sc"}}, "at_the_top": {"bonds_to_the_slab_Å": {"C1–Si(s)": [1.87], "C1–Sc(s)": [2.45, 2.46, 2.77, 2.81], "N2–Sc(s)": [2.27, 2.39], "C3–Sc(s)": [2.6], "H5–Sc(s)": [1.92]}, "own_bonds_Å": {"C1–N2": 1.44, "N2–C3": 1.33, "C3–H4": 1.09, "C3–H6": 1.09}, "bader_charge_e": -2.38, "bader_charges_e": {"C1": -1.15, "N2": -1.29, "C3": 0.44, "H4": 0.04, "H5": -0.47, "H6": 0.04}, "work_function_eV": {"clean": 2.93, "with_it": 3.21}, "d_band_centre_of_the_bonded_atoms_when_clean_eV": 1.38, "largest_move_of_a_slab_atom_Å": 0.5, "wavenumbers_cm-1": "493i 147 157 196 271 356 397 452 631 766 873 909 1147 1252 1318 1449 3007 3114", "structure_Å": "C1 0.00 0.00 0.94; N2 0.91 -0.92 1.57; C3 1.71 -0.54 2.57; H4 2.32 -1.30 3.06; H5 3.38 0.51 1.87; H6 1.52 0.40 3.10; Si(s) 0.17 -0.17 -0.92; Sc(s) 0.42 -2.62 0.16; Sc(s) -0.04 2.31 0.11; Sc(s) -2.30 -0.20 0.10; Sc(s) 2.71 -0.17 0.20"}}, "run_times": ["a search for a fragment's poses with the learned potential PET-MAD (70 atoms): 470 s on 16 vCPUs (AMD EPYC).", "a search for a step's saddles with the learned potential PET-MAD (70 atoms): 539 s on 16 vCPUs (Intel Xeon).", "rev-vdW-DF2 search for a saddle and its ends in our DFT code, with the learned potential PET-MAD choosing the steps (70 atoms): 1,172 s on 16 vCPUs (Intel Xeon).", "rev-vdW-DF2 relaxation of a slab in our DFT code (64 atoms): 66 s on 16 vCPUs (Intel Xeon).", "rev-vdW-DF2 single point on a slab in our DFT code, with a search for lower electronic states, 3 runs (64 to 70 atoms): 26 to 700 s each on 16 vCPUs (AMD EPYC, Intel Xeon).", "r²SCAN+rVV10 single point on a slab in our DFT code, with a search for lower electronic states, 2 runs (64 to 70 atoms): 99 to 244 s each on 16 vCPUs (AMD EPYC, Intel Xeon).", "optB88-vdW single point on a slab in our DFT code, with a search for lower electronic states, 2 runs (64 to 70 atoms): 34 to 97 s each on 16 vCPUs (AMD EPYC, Intel Xeon).", "RPBE single point on a slab in our DFT code, with a search for lower electronic states, 2 runs (64 to 70 atoms): 32 to 48 s each on 16 vCPUs (AMD EPYC, Intel Xeon).", "searches for saddles and their ends with a learned potential, and not DFT (70 atoms): 14 s on one shared H100.", "rev-vdW-DF2 force constants of an adsorbate by finite differences in our DFT code (70 atoms): 870 s on 16 vCPUs (AMD EPYC)."]}